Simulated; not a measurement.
{"formula": "CuInTiS4", "space_group": "Imma", "property": "band gap", "method": {"name": "HSE06, without phonons or spin–orbit coupling, but for the values that name the coupling", "program": "dft", "known_error": "In our tests on nine compounds of Cu with an early transition metal, HSE06 was usually too wide, by 0.3 eV on average, and in two such oxides of Ag it was within 0.25."}, "notes": ["The change that spin–orbit coupling makes to the gap is from HSE06 made self-consistent with it.", "The remaining notes are on the crystal's structure and ground state.", "r²SCAN puts Cu's and Ag's filled d levels too high, so such a compound's gap is typically 0.6 to 1.1 eV too narrow, and can close."], "structure": {"cell": {"a": 7.103, "b": 7.314, "c": 10.467}, "sites": [["Cu", "4e", 0, 0.25, 0.6247], ["In", "4a", 0, 0, 0], ["Ti", "4c", 0.25, 0.25, 0.25], ["S", "8h", 0, 0.0166, 0.2562], ["S", "8i", 0.2483, 0.25, 0.4859]], "relaxed_in": "r²SCAN", "starting_structure": "a calculated one from the Alexandria database"}, "values": {"band_gap_eV": 0.58, "gap_type": "direct", "valence_top_at": "Γ", "conduction_bottom_at": "Γ", "least_direct_gap_eV": 0.58, "band_gap_with_spin_orbit_eV": 0.58, "least_direct_gap_with_spin_orbit_eV": 0.58}, "ground_state": {"method": "r²SCAN", "program": "dft", "energy_above_hull_meV_per_atom": 25, "band_gap_eV": 0.0, "magnetic_order": "none"}, "notes_on_the_results": {"notes": ["The structure was relaxed as a metal's, since r²SCAN leaves it no gap."]}, "run_times": {"this_property": ["HSE06 single point with band energies, 6 runs (14 atoms): from 22 s (3×3×3 k-mesh, bands at 4 k-points) to 38 s (4×4×4 k-mesh, bands at 4 k-points) on 16 vCPUs (AMD EPYC), summing to 3.2 min.", "HSE06 single point, 3 runs (14 atoms): from 46 s (3×3×3 k-mesh) to 80 s (4×4×4 k-mesh) on 16 vCPUs (AMD EPYC), summing to 3.2 min.", "r²SCAN+SOC single point with band energies (14 atoms, 5×5×5 k-mesh, with a search for the band edges over many further k-points): 17 s on 16 vCPUs (AMD EPYC).", "HSE06+SOC single point with band energies, 2 runs (14 atoms, 48 k-points): 3.1 min (bands at 2 k-points) and 3.2 min (bands at 4 k-points) on 32 vCPUs (AMD EPYC).", "Together these used 5.1 vCPU-hours."]}}